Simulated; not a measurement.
{"formula": "FeAuO3", "space_group": "C2/m", "property": "magnetic ground state among collinear orders", "method": {"name": "r²SCAN+U (U = 2.5 eV on Fe)", "program": "dft", "known_error": "On oxides and halides with a U in our tests, it told rightly whether a magnet has a net moment or is an antiferromagnet in 158 of 184, missed measured ordered moments by 0.3 μB on average, and gave an order to 10 of 11 that really have none. Its competing phases and elements may have used any of our builds. Put on one zero, their energies agreed within 0.13 meV per atom in nine of ten, but about one magnetic run in fifty ended in another state."}, "notes": ["The moments are spins alone, and a site's is that within a sphere whose radius is about 0.4 of its atom's shortest bond.", "A label such as O1 counts that element's sites, in the structure's order.", "The values with spin–orbit coupling rest on a further run, with no atom moved and the spins started along c. All the others leave it out.", "In our tests on oxides, the gap in r²SCAN with a U missed measured ones by 0.5 eV on average, and was about as often too wide as too narrow."], "caution": "Some of these results are doubtful; see the notes after them.", "values": {"magnetic_order": "antiferromagnetic", "kind_of_order_is_decided_in_this_method": true, "net_moment_μB_per_formula_unit": 0.0, "site_moments_μB": {"Fe": [3.81, -3.81], "O1": [0.11, -0.11]}, "with_spin_orbit": {"sizes_of_spin_moments_μB": {"Fe": 3.81}}, "without_it_on_the_same_k_points": {"sizes_of_spin_moments_μB": {"Fe": 3.81}}, "list_of_orders": [{"order": "the ground state's order (spins opposed in all of the Fe–Fe pairs at 3.00 Å, none at 3.52 Å, all at 4.67 Å and none at 4.69 Å)", "energy_meV_per_magnetic_atom": -54}, {"order": "spins opposed in all of the Fe–Fe pairs at 3.00 Å, none at 3.52 Å, half at 4.67 Å and half at 4.69 Å", "energy_meV_per_magnetic_atom": -51}, {"order": "spins opposed in all of the Fe–Fe pairs at 3.00 Å, all at 3.52 Å, none at 4.67 Å and all at 4.69 Å", "energy_meV_per_magnetic_atom": -51}, {"order": "spins opposed in all of the Fe–Fe pairs at 3.00 Å, all at 3.52 Å, half at 4.67 Å and half at 4.69 Å", "energy_meV_per_magnetic_atom": -49}, {"order": "parallel spins", "energy_meV_per_magnetic_atom": 0}]}, "structure": {"cell": {"a": 10.151, "b": 8.371, "c": 3.003, "beta": 102.91}, "sites": [["Fe", "4i", 0.1778, 0, 0.7024], ["Au", "4g", 0, 0.3161, 0], ["O", "4i", 0.3704, 0, 0.8239], ["O", "8j", 0.1381, 0.1477, 0.1699]], "relaxed_in": "r²SCAN+U (U = 2.5 eV on Fe)", "starting_structure": "a calculated one from the Alexandria database"}, "ground_state": {"method": "r²SCAN+U", "program": "dft", "energy_above_hull_meV_per_atom": 118}, "notes_on_the_results": {"notes": ["By their coarse meshes of k-points, the list's energies can be several meV off.", "Spins are opposed in all of the Fe–Fe pairs at 3.00 Å and in none at 3.54 Å. The spins form (001) layers 1.2 to 1.7 Å apart, two up and two down.", "This is the lowest state found from 15 collinear starts. The list's distances and energies, per Fe, are from rougher runs with fewer k-points, on the structure relaxed from parallel spins. With the two compared states relaxed and with the full k-points, this state lies 58 meV per Fe below parallel spins. The list leaves out further states, from −48 up."]}}